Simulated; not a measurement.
{"formula": "LaPt3B", "space_group": "Imma", "property": "optical response and colour of a metal", "method": {"name": "r²SCAN", "program": "dft", "known_error": "In our tests on 21 metals, its reflectance near 633 nm missed the measured one by 4 percentage points in the median, but by 19 to 28 in copper, TiN and AuAl₂, and in an earlier test by 38 in VN."}, "notes": ["The spectrum is that of independent particles, without local fields or spin–orbit coupling. The free electrons' damping isn't calculated, but taken as 0.1 eV. The transitions between bands are smeared by 0.1 eV, and their lifetimes, which would smooth peaks and dips, are left out.", "A reflectance is a flat surface's at normal incidence, and the colour is that of its mirror reflection in daylight. They and ε are means over polarisations. The film is free-standing and has that mean ε, and the sunlight is AM1.5G. The sphere is far smaller than the wavelength, and a value for a range is a mean over photon energy.", "r²SCAN misplaces the f levels of La, so the transitions from or to them are unreliable.", "The lowest plasmon is taken as the first energy at which ε₁ rises through zero with an ε₂ under 2, or under 5 if that zero is sharp. The strongest peak of energy loss can lie far higher. Over 8 eV ε₁ often grazes zero, so the plasmon can be many eV wide, and another zero could have counted. Its energy hasn't been tested against measurement."], "caution": "The crystal's structure or ground state is in some doubt; see the notes after the results.", "values": {"unscreened_plasma_energy_of_free_electrons_eV": 2.8, "least_unscreened_plasma_energy_over_polarisations_eV": 2.42, "polarisation_of_plasmon_and_onset": "along b", "lowest_plasmon_eV": 14.11, "interband_onset_eV": null, "reflectance_percent": {"450 nm": 51, "550 nm": 48, "633 nm": 52, "650 nm": 52}, "permittivity_at_633_nm": {"ε1": 1.1, "ε2": 19}, "interband_ε2": {"0.5 eV": 59, "0.75 eV": 40, "1 eV": 31, "1.25 eV": 32, "1.5 eV": 24, "2 eV": 18, "3 eV": 14, "5 eV": 7.9}, "colour_CIELAB": {"L*": 76, "a*": 2, "b*": -1, "C*": 2}, "sunlight_absorbed_by_an_opaque_piece_percent": 45, "daylight_through_a_10_nm_film_percent": 25, "width_of_hyperbolic_range_eV": 0.0, "absorption_of_a_small_sphere_in_water_um2_per_um3": {"400 to 700 nm": 15, "700 to 1350 nm": 5.2}, "mean_interband_ε2_from_800_to_2500_nm": 36}, "structure": {"cell": {"a": 5.384, "b": 7.273, "c": 9.201}, "sites": [["La", "4e", 0, 0.25, 0.4336], ["Pt", "4a", 0, 0, 0], ["Pt", "8g", 0.25, 0.5552, 0.25], ["B", "4e", 0, 0.25, 0.8603]], "relaxed_in": "r²SCAN", "starting_structure": "a guess, made by putting other elements into another crystal's structure, and relaxing or resizing it with learned potentials"}, "ground_state": {"method": "r²SCAN", "program": "dft", "energy_above_hull_meV_per_atom": 62, "magnetic_order": "none"}, "notes_on_the_results": {"notes": ["The free electrons' plasma energy is 2.80 eV (2.4 along a, 3.1 along b and 2.8 along c). The plasmon is given for light polarised along b, where the crystal conducts best. That polarisation's ε₁ first rises through zero at 0.82 eV, but with an ε₂ of 37 that is too damped to count as a plasmon. The lowest zero that is sharp, or has little loss, is the plasmon at 14.11 eV.", "For light polarised along b, the ε₂ of the transitions between bands is already over 1 at 0.3 eV, the lowest energy that is looked at, so no onset is given. A clear window, in which it stays under 1 just above the plasmon, is looked for only where the plasmon lies under 5 eV.", "At 633 nm, depending on the polarisation, it reflects 51% along a, 55% along b and 50% along c, a contrast of 5 points.", "The absorption of a small sphere of it in water has no strong, clear peak between 0.5 and 5 eV, but rises to 54 μm² per μm³ by 5 eV. The sphere's plasmon needs ε₁ near −3.5 and a small ε₂.", "From 2.42 eV to 4.76 eV, ε₁ is negative for one polarisation and positive for another, and that is the widest of several such stretches. But to count as hyperbolic it has to be larger in size than ε₂ in both, and no such range is 0.05 eV wide. Within that stretch it comes nearest at 2.61 eV, where ε is 2.5 + 18i along a, −3.2 + 19i along b and 2.6 + 15i along c.", "The remaining notes are on the crystal's structure and ground state.", "The crystal lies 62 meV per atom above another structure of this formula, one built by analogy with a form of PrPt₃B, in space group P4mm."]}, "run_times": {"this_property": ["r²SCAN single point with independent-particle optics (10 atoms, 360 k-points, 177 bands, k·p interpolation between the k-points): 4.4 min on 4 vCPUs (Intel Xeon)."]}}